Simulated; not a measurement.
{"formula": "K2Zn(NH2)4", "space_group": "P2_1/c", "property": "band gap", "method": {"name": "HSE06, without phonons or spin–orbit coupling, but for the values that name the coupling", "program": "dft", "known_error": "In our tests on 150 semiconductors to which it gave 1 to 4 eV, HSE06 missed the measured gap by 0.3 eV on average, and was up to about 1 eV too narrow in ionic ones."}, "structure": {"cell": {"a": 7.395, "b": 6.81, "c": 13.212, "beta": 103.36}, "sites": [["K", "4e", 0.0917, 0.1391, 0.396], ["K", "4e", 0.4039, 0.6491, 0.0984], ["Zn", "4e", 0.1991, 0.2123, 0.1528], ["N", "4e", 0.0635, 0.7232, 0.4391], ["N", "4e", 0.2167, 0.0354, 0.7375], ["N", "4e", 0.2813, 0.5163, 0.7514], ["N", "4e", 0.3826, 0.2395, 0.0573], ["H", "4e", 0.0947, 0.5953, 0.4796], ["H", "4e", 0.1526, 0.7217, 0.3906], ["H", "4e", 0.2057, 0.643, 0.7422], ["H", "4e", 0.115, 0.018, 0.7774], ["H", "4e", 0.407, 0.5634, 0.742], ["H", "4e", 0.3817, 0.1051, 0.0226], ["H", "4e", 0.3344, 0.0158, 0.7944], ["H", "4e", 0.4884, 0.7451, 0.3938]], "relaxed_in": "r²SCAN", "starting_structure": "a calculated one from the Materials Project"}, "values": {"band_gap_eV": 3.73, "gap_type": "direct", "valence_top_at": "Γ", "conduction_bottom_at": "Γ", "least_direct_gap_eV": 3.73, "band_gap_with_spin_orbit_eV": 3.73}, "ground_state": {"method": "r²SCAN", "program": "dft", "energy_above_hull_meV_per_atom": 0, "band_gap_eV": 2.75, "magnetic_order": "none"}, "notes_on_the_results": {"notes": ["Spin–orbit coupling doesn't change the gap in r²SCAN on this structure, and so is taken not to change HSE06's."]}, "run_times": {"this_property": ["HSE06 single point with band energies (60 atoms, 18 k-points, bands at 6 k-points): 31 s on 32 vCPUs (AMD EPYC).", "r²SCAN+SOC single point with band energies (60 atoms, 18 k-points, with a search for the band edges over many further k-points): 31 s on 16 vCPUs (AMD EPYC).", "Together these used 25 vCPU-minutes.", "Of these, the runs added for a study of the band edges with spin–orbit coupling (methods run: r²SCAN+SOC) used 8.3 vCPU-minutes.", "A calculation may also rest on runs that weren't added for it."]}}